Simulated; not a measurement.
{"property": "migration barrier of a dopant or an impurity", "host": "Au", "host_structure": "fcc", "guest": "In", "defect": "In on a site of Au, paired with a vacancy of Au", "definition": "The highest point of the lowest path that was found on which the guest can travel without end in at least one direction, counted from the defect's lowest form (a form is a relaxed local minimum). As for diffusion in equilibrium, the path needn't pass through that form, though a guest that starts there has to get out of it first. Only paths on which the vacancy stays within 4.2 Å of the guest's site count, so the path has any way that the vacancy needs round the guest as well as their exchange. It leaves out the energy to form the vacancy.", "method": "Plane-wave PAW DFT in our DFT code, on the host's r²SCAN lattice, with the supercell fixed and all atoms free. Forms were relaxed from many starts and joined by climbing-image elastic bands, in r²SCAN at 420 eV, in 108 sites with 2×2×2 k-points. In all it took 7 relaxations and 9 bands in r²SCAN. r²SCAN's barrier is from single points on the deciding structures, at 520 eV with 4×4×4 k-points. It has no spin polarisation. There is no zero-point, thermal, spin–orbit or added dispersion term.", "known_errors": "r²SCAN missed 10 measured activation energies of solutes in Cu and Al by 0.23 eV on average (at worst 0.56 too low). No other host was checked. The search can miss a lower form or path. A second one, with other random starts and twice the effort, moved 3 of 97 barriers by over 0.1 eV. VASP, on the same structures, came within 0.02 eV of 18 r²SCAN barriers of closed-shell defects in hosts with a gap, on average, and 0.11 at worst.", "migration_barrier_eV": {"r2SCAN": 0.5}, "r2SCAN_barrier_is_for_travel": "in all three dimensions", "highest_hop_in_which_the_guest_moves": {"top_over_the_lowest_form_eV": {"r2SCAN": 0.34}, "top_over_its_own_lower_end_in_r2SCAN_as_relaxed_eV": 0.32}, "diffusion_by_thermal_vacancies": {"about": "The activation energy is the formation energy, less the binding (positive if they attract), plus the migration barrier, all in r²SCAN.", "r2SCAN_vacancy_formation_eV": 0.46, "r2SCAN_binding_of_the_lowest_pair_eV": 0.16, "r2SCAN_activation_energy_eV": 0.8}, "directions": {"about": "These are r²SCAN's as relaxed, and those by extent count from form A. Directions and planes are in the conventional cell, and stand for their equivalents, which together may span more dimensions than one path does. All but the lowest had a lighter search, and so are upper bounds.", "r2SCAN_barriers_by_extent_of_travel_eV": {"in all three dimensions": 0.45}}, "path": {"about": "Structures and energies here are r²SCAN's as relaxed, before the final single points, and energies count from form A. A letter stands for all of a form's copies by symmetry, and a hop may be taken either way. Up to five of the lowest forms are listed, with those on the path. Other atoms than those named may lie well off their sites.", "forms": {"A": {"r2SCAN_energy_eV": 0.0, "is": "In on a site of Au, with a site of Au empty 2.9 Å from its own. Nearest to the guest are 11 Au at 2.83 to 3.01 Å."}, "B": {"r2SCAN_energy_eV": 0.05, "is": "In on a site of Au, with a site of Au empty 4.1 Å from its own. Nearest to the guest are 12 Au at 2.91 to 2.93 Å."}}, "hops": [{"hop": 1, "between": ["A", "B"], "largest_moves": "Au by 2.8 Å", "r2SCAN_energies_along_it_eV": [0.0, 0.1, 0.37, 0.45, 0.44, 0.33, 0.14, 0.05], "is_the_highest": true}, {"hop": 2, "between": ["A", "A"], "largest_moves": "In by 2.6 Å", "r2SCAN_energies_along_it_eV": [0.0, 0.08, 0.22, 0.32, 0.31, 0.22, 0.08, 0.0]}], "a_sequence_of_hops_that_repeats": [1, 1, 2], "at_the_highest_saddle": "Nearest to the guest are 12 Au at 2.83 to 3.07 Å."}, "r2SCAN_as_relaxed_by_sites_in_the_supercell_eV": {"108": 0.45}, "structures": {"about": "The cells are the host's r²SCAN ones. The atoms are those within 4.5 Å of the guest, in Å from it, as r²SCAN relaxed them. The saddle needn't lie beside the lowest form.", "space_group": "Fm-3m (225)", "conventional_cell_ang": [[4.125, 0.0, 0.0], [0.0, 4.125, 0.0], [0.0, 0.0, 4.125]], "supercell_ang": [[0.0, 0.0, 12.374], [12.374, 0.0, 0.0], [0.0, 12.374, 0.0]], "lowest_form": ["In 0.00 0.00 0.00", "Au 1.97 -0.06 -2.03", "Au 1.97 -0.06 2.03", "Au -0.05 1.97 2.03", "Au -0.05 1.97 -2.03", "Au -2.15 1.97 0.00", "Au 1.97 -2.15 0.00", "Au -2.14 -0.08 -2.06", "Au -0.08 -2.15 2.06", "Au -2.15 -0.08 2.06", "Au -0.08 -2.15 -2.06", "Au -2.13 -2.13 0.00", "Au -0.05 3.99 0.00", "Au 3.99 -0.05 0.00", "Au -0.09 -0.09 -4.13", "Au -0.09 -0.09 4.13", "Au -4.23 -0.09 0.00", "Au -0.09 -4.23 0.00"], "highest_saddle": ["In 0.00 0.00 0.00", "Au 1.94 -0.12 2.06", "Au 1.94 -0.12 -2.06", "Au -2.06 2.00 0.00", "Au -0.16 1.87 -2.22", "Au -0.16 1.87 2.22", "Au 1.92 -2.20 0.00", "Au -2.20 -0.15 2.04", "Au -2.20 -0.15 -2.04", "Au -0.12 -2.20 2.05", "Au -0.12 -2.20 -2.05", "Au 0.96 2.92 0.00", "Au -2.15 -2.20 0.00", "Au 3.94 -0.10 0.00", "Au -0.14 -0.20 4.18", "Au -0.14 -0.20 -4.18", "Au -4.25 -0.13 0.00", "Au -0.10 -4.32 0.00"]}, "warnings_in_any_run_including_those_set_aside": {"cutoff_below_recommended": "The cutoff of 420 eV is below the recommended 500 eV."}, "run_times": ["a stretch of the search, which is many r²SCAN relaxations and elastic bands, in our DFT code (107 atoms): 5,331 s on 32 vCPUs (AMD EPYC).", "r²SCAN single point, at the higher cutoff and on the finer mesh, in our DFT code, 5 runs (107 atoms): 422 to 539 s each on 16 vCPUs (AMD EPYC).", "r²SCAN relaxation and single point of a cell without the pair, in our DFT code, 3 runs (107 to 108 atoms): 552 to 667 s each on 16 vCPUs (AMD EPYC)."]}